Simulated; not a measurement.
{"material": "amorphous Si₇₂Ca₁₇Y₁₁ oxynitride with 39% N", "nominal_atomic_percent": {"Ca": 6.84, "N": 23.31, "O": 36.46, "Si": 28.97, "Y": 4.43}, "how_its_cells_were_made": "The learned potential PET-MAD-S 1.6 cooled 6 melts of about 101 atoms (starting temperature 3900 to 4100 K) at 85 to 91 K/ps, with its pressure corrected to DFT's, to 45% of their starting temperature, and then to 300 K in a few ps. VASP, in r²SCAN+rVV10 without spin, then relaxed each glass's atoms and volume at 0 K. Springs kept the hot anions from pairing. So fast a quench leaves more disorder than a real glass has, and the composition may really crystallise or unmix.", "cell": "Number 6 of 6. One cell's values scatter about the glass's.", "atoms_in_the_cell": {"Ca": 7, "N": 24, "O": 37, "Si": 30, "Y": 4}, "structure": {"method": "A learned potential's quench, last relaxed in r²SCAN+rVV10 by our DFT code.", "cubic_cell_side_angstrom": 10.862, "positions_angstrom": {"Ca": [[4.3, 8.95, 6.79], [1.13, 8.56, 8.7], [6.76, 5.62, 4.83], [3.28, 0.83, 0.01], [7.18, 6.48, 8.62], [3.74, 5.13, 7.34], [8.89, 8.41, 5.7]], "N": [[7.91, 1.23, 2.29], [5.35, 4.83, 0.97], [1.07, 1.09, 9.72], [9.69, 6.88, 2.21], [4.28, 2.0, 4.77], [7.79, 8.42, 3.75], [1.74, 8.52, 6.38], [10.6, 10.2, 5.01], [4.9, 7.29, 8.13], [1.09, 4.99, 3.3], [7.96, 4.95, 10.39], [2.63, 4.76, 0.69], [1.41, 7.09, 1.35], [8.24, 9.02, 1.19], [2.37, 0.16, 5.05], [4.87, 7.57, 0.27], [10.67, 6.9, 4.96], [8.01, 8.58, 9.26], [6.9, 6.39, 1.98], [3.72, 6.48, 2.57], [9.34, 2.38, 10.6], [10.74, 4.41, 5.86], [3.08, 9.32, 1.67], [6.53, 1.65, 6.35]], "O": [[8.51, 6.28, 6.47], [7.65, 3.12, 8.47], [1.81, 4.5, 8.2], [6.7, 9.73, 6.97], [0.0, 6.4, 7.73], [10.43, 8.19, 10.64], [5.32, 2.06, 2.19], [2.85, 1.48, 2.31], [0.02, 1.07, 1.42], [9.34, 1.6, 6.94], [9.51, 10.61, 10.43], [8.28, 10.85, 5.25], [3.56, 3.89, 3.1], [7.36, 0.43, 8.89], [9.23, 9.91, 7.4], [5.5, 7.63, 5.0], [2.78, 10.24, 8.58], [5.42, 4.22, 6.12], [4.35, 5.26, 9.55], [9.96, 2.32, 4.13], [7.57, 3.69, 1.86], [4.26, 2.68, 10.39], [9.93, 4.15, 8.6], [2.01, 3.06, 5.22], [5.24, 10.41, 0.33], [1.97, 8.08, 3.81], [6.56, 3.19, 4.09], [5.5, 8.76, 2.49], [0.41, 5.62, 10.19], [2.72, 1.68, 7.29], [0.65, 0.05, 7.2], [2.56, 7.05, 9.77], [2.22, 5.86, 5.53], [5.81, 10.25, 4.66], [0.05, 9.3, 2.18], [8.24, 3.61, 5.94], [9.23, 4.8, 3.79]], "Si": [[2.68, 5.05, 2.4], [7.78, 9.9, 8.27], [8.06, 7.66, 2.22], [9.73, 0.16, 6.27], [5.63, 2.8, 5.41], [4.27, 6.95, 9.6], [2.65, 7.81, 2.32], [4.68, 9.12, 1.1], [7.93, 2.43, 7.06], [10.42, 5.95, 3.46], [1.24, 10.07, 5.84], [6.83, 2.44, 2.66], [1.37, 4.5, 5.0], [1.78, 6.08, 0.02], [10.1, 5.94, 6.35], [8.74, 3.64, 9.63], [9.55, 3.59, 4.97], [10.79, 7.91, 1.38], [1.49, 7.37, 5.21], [6.11, 8.72, 4.0], [5.17, 6.43, 1.56], [4.14, 4.19, 10.8], [9.0, 9.02, 10.54], [6.75, 0.05, 5.8], [1.82, 0.67, 8.29], [7.06, 4.95, 0.92], [0.42, 5.03, 8.67], [10.52, 1.1, 10.62], [3.97, 2.32, 3.09], [2.82, 1.67, 5.65]], "Y": [[1.62, 10.7, 2.88], [7.22, 0.49, 0.17], [9.69, 2.85, 1.96], [9.1, 10.39, 3.06]]}}, "density": {"method": "The volume that VASP's r²SCAN+rVV10 gave after the learned potential's quench.", "known_error": "It was 4% from the measured density (root mean square) in 45 oxide glasses and dense films.", "g_per_cm3": 3.12}, "thermal_conductivity": {"method": "Calculated by the harmonic theory of Allen and Feldman, in r²SCAN+rVV10 without spin, by our plane-wave PAW DFT code. That relaxed the cell's atoms again at its volume, to 0.003 eV/Å, and found its force constants by perturbation theory, at 500 eV and Γ. They were interpolated to 4×4×4 wavevectors, with the long-ranged forces of the Born charges. A mode's diffusivity sums its couplings to the others by the heat flux, and we gave that sum's delta function a Gaussian's standard deviation of 1.5 meV, which is four spacings of the lower half of the modes. The modes have Bose–Einstein statistics, and the structure is frozen at every temperature. Anharmonicity, the long free paths of sound waves, any electrons' heat and a film's interfaces are left out.", "known_error": "It usually reads low, and it failed its check on films. For about 55 bulk oxide glasses at room temperature, it gave a median 0.8 of the measured value, and 0.65 to 1.1 for eight in ten. About a quarter of those were measured as diffusivities, which we multiplied by our own heat capacities. For 19 oxide and nitride films the median was 0.8 too, but that range was 0.5 to 1.6, and it predicted the changes between one laboratory's films no better than assuming none. In–Zn and In–Ga–Zn oxides read 0.45 to 0.75, and no oxide of Hf or Zr could be checked. Other temperatures are nearly unchecked, and the cold values can be much lower still, as Si₃N₄'s was at 100 K.", "at_300_k_w_per_m_k": 0.859, "along_x_y_and_z_at_300_k_w_per_m_k": [0.842, 0.854, 0.882], "by_temperature_w_per_m_k": {"100 K": 0.389, "150 K": 0.566, "200 K": 0.693, "250 K": 0.788, "300 K": 0.859, "400 K": 0.958, "500 K": 1.02, "600 K": 1.06}}, "dielectric_response": {"method": "Perturbation theory in r²SCAN+rVV10 by our DFT code, on a shifted 2×2×2 mesh, with the ions' part from the harmonic modes at Γ. One soft mode can dominate that part in a cell.", "known_error": "These weren't themselves checked against measurements. In 356 oxide cells both constants were a median 2% above those of a method in VASP, whose static constant erred by about 25% against measured oxides. That one was 1.6 to 1.8 times too high for five of nine films with much La or Zr, and only 0.4 to 0.6 of the four highest measured constants, those of Nb₂O₅, SrTa₂O₆, LaLuO₃ and a bismuth borate.", "electronic_dielectric_constant": 3.26, "static_dielectric_constant": 9.09, "mean_born_charges_e": {"Ca": 2.42, "N": -2.27, "O": -1.94, "Si": 3.17, "Y": 3.55}}, "run_times": ["r²SCAN+rVV10 relaxation, perturbation theory with a field and Allen–Feldman sums in our DFT code (102 atoms): 517 s on 16 vCPUs (Intel Xeon)."]}